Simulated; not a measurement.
{"formula": "CeIr3Si2", "space_group": "P6/mmm", "property": "Bader charges", "method": {"name": "r²SCAN, with Bader's analysis of the density", "program": "our DFT code", "known_error": "In our tests on over 100 crystals, our DFT code's and VASP's mean charges of an element differed by 0.01 e in the median, and by about 0.3 e at most, in perchlorates, where our DFT code's match a calculation with all the electrons."}, "notes": ["A Bader charge is not an oxidation state: in a salt it's usually smaller, and in an alloy it also counts how the atoms share the space.", "Our own script averages the atoms' charges, and gives any maximum of the density on a bond between two like atoms of a non-metal or metalloid to those atoms.", "Electrons between the atoms, as in an electride, count as an atom's unless the density has a maximum there.", "The values leave out spin–orbit coupling.", "The remaining notes are on the crystal's structure and ground state.", "A real form can lie above another if it is made at high pressure or temperature. DFT can also misrank two forms, as r²SCAN puts rutile above anatase, and hcp Co above bcc.", "r²SCAN leaves the 4f electron of trivalent Ce at the Fermi level, which can make an insulator a metal. A partly filled 4f shell has several states in r²SCAN, and a calculation can end in one that is up to 0.1 eV per atom above the lowest.", "r²SCAN can give a metal moments that are too large, or that the real one lacks, and can choose the wrong order."], "values": {"mean_charges_e": {"Ce": 1.7, "Ir": -1.25, "Si": 1.03}, "mean_basin_volumes_Å3": {"Ce": 18.9, "Ir": 20.3, "Si": 9.8}}, "structure": {"cell": {"a": 5.596, "c": 3.664}, "sites": [["Ce", "1a", 0, 0, 0], ["Ir", "3g", 0.5, 0, 0.5], ["Si", "2c", "1/3", "2/3", 0]], "relaxed_in": "r²SCAN", "starting_structure": "a calculated one from the Materials Project"}, "ground_state": {"method": "r²SCAN", "program": "our DFT code", "energy_above_hull_meV_per_atom": 63, "magnetic_order": "antiferromagnetic"}, "notes_on_the_results": {"notes": ["The remaining notes are on the crystal's structure and ground state.", "Another structure of this formula, a measured one (COD 1008679) in space group Imma, lies 35 meV per atom below the crystal."]}, "run_times": {"this_property": ["Our DFT code, r²SCAN single point with Bader charges (24 atoms, 576 k-points, spin-polarised): 9.0 min on 16 vCPUs (AMD EPYC)."]}}